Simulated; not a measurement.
{"formula": "Fe2(SO4)3", "space_group": "R-3", "property": "lattice thermal conductivity", "of": {"temperature_K": 600}, "method": {"name": "the phonons' Boltzmann equation with three-phonon, four-phonon and isotope scattering but none by spins, and wave-like tunnelling between branches, on forces from r²SCAN+U", "program": "The DFT code, phono3py 4.13 and FourPhonon 1.3, with our own scripts for the force constants", "known_error": "In our tests near 300 K, some in PBEsol, crystals that were too anharmonic for this method or had imaginary modes came out at 0.3 to 4 times the measured value."}, "notes": ["The forces are those of the ferrimagnetic state that was calculated, at 0 K. Heat that the spins carry is left out, and so is their scattering of phonons. That scattering would lower the lattice's part, above all where the spins are disordered. In our test at 300 K, MnF₂, MnO and MnTe, and NiO and Fe₂O₃ with a U, came out at 0.7 to 1.4 times their measured conductivities, but Cr₂O₃ at 3.4 times.", "An element's sites are numbered in the order in which the structure lists them.", "Wavevectors q are in the reciprocal axes of the conventional cell.", "The remaining notes are on the crystal's structure and ground state.", "In our tests on oxides, the gap in r²SCAN with a U missed measured ones by 0.5 eV on average, and was about as often too wide as too narrow.", "r²SCAN+U can choose the wrong magnetic order, or give one to a crystal that really has none."], "caution": "Some of these results are doubtful; see the notes after them.", "values": {"conductivity_W_per_m_K": null}, "structure": {"cell": {"a": 8.248, "c": 22.404}, "sites": [["Fe", "6c", 0, 0, 0.1443], ["Fe", "6c", 0, 0, 0.3498], ["S", "18f", 0.0027, 0.2904, 0.7493], ["O", "18f", 0.0113, 0.8051, 0.1939], ["O", "18f", 0.0335, 0.2069, 0.0899], ["O", "18f", 0.083, 0.2258, 0.7023], ["O", "18f", 0.0829, 0.2294, 0.3995]], "relaxed_in": "r²SCAN+U (U = 2.5 eV on Fe)", "starting_structure": "a measured one from the Crystallography Open Database"}, "ground_state": {"method": "r²SCAN+U", "program": "dft", "energy_above_hull_meV_per_atom": 0, "magnetic_order": "ferrimagnetic"}, "notes_on_the_results": {"notes": ["The conductivity isn't settled, since the calculation gives its phonons a mean width of 9.9% of their frequencies, which is too wide for the method, whose limit is 8%. That width may be the method's error, since the crystal has stiff bonds, with phonons up to 1260 cm⁻¹, and where such bonds swing, as in a molecular ion, this method can overstate four-phonon scattering. Without four-phonon scattering, whose calculated rates are unsure once they are so high, the mean width would be 3.7%. The fitted force constants give no imaginary phonon.", "The solution itself came to 1.09 W/(m K), as a mean over directions. That and the figures below may be far off, and count as no values. In our tests, crystals that were too anharmonic mostly came out at 0.4 to 0.9 times their measured conductivities, but CuI at 4 times. The force constants were fitted to the forces in 48 randomly displaced supercells, with Born charges found by perturbation theory with PBEsol+U, on the crystal as relaxed in that, with a U of 3.5 eV on Fe.", "By direction, the solution came to 1.07 W/(m K) in the plane of a and b, and 1.13 along c.", "The heat capacity is 2.72 MJ/(m³ K). In displacements as large as classical thermal motion's, the cubic forces are 19% of the harmonic ones. The strongest bonds set that figure, which says little of a loosely held atom. Over all the modes, most of which carry little heat, the phonons' widths are on average 9.9% of their frequencies, and would be 3.7% without four-phonon scattering. Four-phonon collisions make 47% of the scattering of those that carry the heat.", "Half of the heat is carried by phonons below 89 cm⁻¹, and nine tenths below 302, in a spectrum that reaches 1260 and whose widest gap runs from 655 to 1043. Half is carried by free paths of over 0.82 nm, in modes that hold 2.1% of the heat capacity. Half is carried by phonons that are faster than 2.0 km/s, and half by those that live longer than 0.48 ps. These medians follow whichever modes still carry the heat, so more scattering can raise them.", "By frequency, in steps of 50 cm⁻¹ from zero, the shares of the heat are 30, 22, 14, 9, 8, 7 and 6%, with 5% above 350. By branch, counted from the lowest at each wavevector, the first 6 carry 18, 12, 16, 2, 2 and 2%, and the other 96 together 49%.", "These are the 8 modes with the largest shares of the heat on this mesh of 225 wavevectors, each with its number of equivalent wavevectors, its frequency, speed and lifetime, and their joint share: branch 3 at q = (1/5, 0, 0), ×6, 52 cm⁻¹, 5.1 km/s, 1.6 ps, 7.3%; branch 1 at q = (0, 1/5, 1/3), ×6, 31 cm⁻¹, 2.9 km/s, 3.8 ps, 4.8%; branch 3 at q = (0, 0, 1/3), ×2, 27 cm⁻¹, 5.2 km/s, 5.6 ps, 4.2%; branch 2 at q = (0, 1/5, 1/3), ×6, 34 cm⁻¹, 3.1 km/s, 2.4 ps, 3.5%; branch 1 at q = (1/5, 0, 0), ×6, 32 cm⁻¹, 3.2 km/s, 1.6 ps, 3.1%; branch 3 at q = (0, 1/5, 1/3), ×6, 59 cm⁻¹, 4.2 km/s, 0.90 ps, 2.4%; branch 1 at q = (1/5, 0, 1/3), ×6, 33 cm⁻¹, 3.1 km/s, 1.6 ps, 2.2%; branch 2 at q = (1/5, 0, 1/3), ×6, 40 cm⁻¹, 3.5 km/s, 1.0 ps, 1.9%. The modes nearest Γ also stand for the longer waves that the mesh misses, so their shares, and those of the lowest frequencies, depend on the mesh. The four-phonon rates are sampled at random, so the lifetime and share of a mode that is scattered mostly that way can be far off.", "It would be 43% higher without four-phonon scattering, the same with one isotope of each element, and the same by relaxation times. Tunnelling between modes gives 74% of it, or 0.80 W/(m K), which is left out of the shares of the heat above. Our own correction for the longest sound waves, which phono3py's mesh samples poorly, gives 3% of the conductivity. In grains of 100 nm, whose walls scatter every phonon, it is 1.08 W/(m K), or 99% as much. Of the heat in those grains, tunnelling aside, half is carried below 100 cm⁻¹ and nine tenths below 306, and the lowest three branches carry 44%. With the bulk crystal's tunnelling, the conductivity within such a grain is 1.06 W/(m K) along a, 1.06 along b and 1.12 along c. Tunnelling isn't calculated again for the mean values without four-phonon scattering, with one isotope of each element and in grains, but is held at 0.80 W/(m K).", "By the fitted force constants, the lowest optical mode at Γ is 77 cm⁻¹, with 88% of its kinetic energy on O (36% on O3 and 27% on O1); and the lowest mode of the waves that double the cell, at q = (0, 0, 3/2), is 50 cm⁻¹, with 76% of its kinetic energy on O (41% on O1 and 17% on O2), 13% on Fe (11% on Fe2) and 10% on S.", "At 600 K its phonons are strongly damped. Heat then also shifts their frequencies, which is left out, and can change the value by a third or more. The widths and the four-phonon share may be too high, and the conductivity too low, since the crystal has stiff bonds, with phonons up to 1260 cm⁻¹, and where such bonds swing, as in a molecular ion, this method can overstate four-phonon scattering.", "A separate calculation of its harmonic spectrum, by frozen waves, found no imaginary mode at its own wavevectors.", "The remaining notes are on the crystal's structure and ground state.", "Its opposed Fe moments are equal, as in an antiferromagnet, and it counts as ferrimagnetic only because no symmetry relates their sites."]}, "run_times": {"this_property": ["Drawing of randomly displaced supercells: 4 s on 4 vCPUs (Intel Xeon).", "r²SCAN+U single point, 36 runs (spin-polarised): from 10 s (102 atoms, 2 k-points) to 85 s (170 atoms, 2 k-points) on 16 vCPUs, summing to 22 min.", "r²SCAN+U single point, 11 runs (spin-polarised): from 62 s (102 atoms, 2 k-points) to 2.7 min (136 atoms, 2 k-points) on 4 vCPUs, summing to 20 min.", "r²SCAN+U single point, 5 runs (spin-polarised): from 4 s (170 atoms, 2 k-points) to 4 s (170 atoms, 4 k-points) on one H100 GPU, summing to 19 s.", "PBEsol+U single point, 2 runs (34 atoms, spin-polarised): 13 s (25 k-points) and 38 s (98 k-points) on 4 vCPUs.", "PBEsol+U relaxation (34 atoms, 25 k-points, spin-polarised, 6 steps): 19 s on 4 vCPUs (Intel Xeon 6975P-C).", "PBEsol+U single point with band energies, 2 runs (34 atoms, 98 k-points, spin-polarised): 95 s (bands at 47 k-points) and 3.3 min (bands at 15 k-points) on 4 vCPUs.", "PBEsol+U single point with band energies (34 atoms, 98 k-points, bands at 48 k-points, spin-polarised): 25 s on 16 vCPUs (AMD EPYC).", "PBEsol+U DFPT permittivity and Born charges with their ground state (34 atoms, 50 k-points, 72-point k-mesh for the field's response in a reduced basis, spin-polarised): 5.6 min on 16 vCPUs (AMD EPYC).", "phono3py and FourPhonon, phonon Boltzmann transport with three-phonon scattering and randomly sampled four-phonon processes, after a fit of force constants to given forces (34 atoms, 225 three-phonon q-points): 8.5 min on 16 vCPUs (AMD EPYC).", "Together these used 11 vCPU-hours and 19 s of an H100."]}}